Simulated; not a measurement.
{"formula": "Y5Ir2Sb", "space_group": "I4/mcm", "property": "electric field gradients and quadrupole couplings", "method": {"name": "r²SCAN", "program": "dft", "known_error": "These runs use's own PAW data, which differ from the ground state's."}, "notes": ["The gradients are for atoms at rest. Vzz is the tensor's principal value of largest size. A coupling is the size of eQVzz/h, for the isotope's tabulated quadrupole moment Q (Stone, IAEA, INDC(NDS)-0833, 2021). A site's number counts its element's sites in the structure's order.", "Spin–orbit coupling is left out, which can move the gradients at and beside Ir and Sb. In our tests it moved some heavy elements' by next to nothing, and Bi's in Bi₂Se₃ by over half."], "caution": "Some of these results are doubtful; see the notes after them.", "structure": {"cell": {"a": 7.769, "c": 13.443}, "sites": [["Y", "4c", 0, 0, 0], ["Y", "16l", 0.1573, 0.6573, 0.1345], ["Ir", "8h", 0.3601, 0.8601, 0], ["Sb", "4a", 0, 0, 0.25]], "relaxed_in": "r²SCAN", "starting_structure": "a calculated one, made by putting other elements into a structure from the Materials Project or the Crystallography Open Database and relaxing it with the learned potential PET-OMat"}, "values": {"sites": {"Y1": {"Vzz_1e21_V_per_m2": 9.16, "asymmetry": 0.0}, "Y2": {"Vzz_1e21_V_per_m2": -2.75, "asymmetry": 0.3}, "Ir": {"Vzz_1e21_V_per_m2": -9.88, "asymmetry": 0.8, "Vzz_axis": "at right angles to c (towards a neighbouring Ir)", "isotope": "191Ir", "quadrupole_coupling_size_MHz": 195, "highest_NQR_line_MHz": 107}, "Sb": {"Vzz_1e21_V_per_m2": -1.6, "asymmetry": 0.0, "isotope": "121Sb", "quadrupole_coupling_size_MHz": 21.0, "highest_NQR_line_MHz": 6.3}}}, "ground_state": {"method": "r²SCAN", "program": "dft", "energy_above_hull_meV_per_atom": 34, "magnetic_order": "none"}, "notes_on_the_results": {"notes": ["By Löwdin's projections in the DFT code, Ir's d orbitals hold 8.15 electrons, and dxy + dx²−y² − (dxz + dyz)/2 − dz² is +0.05, with z along the axis of Vzz. These counts move charge from anions to cations, so they compare only between sites with like neighbours, and to about 0.03 electron. A positive imbalance makes Vzz more positive, but uneven p orbitals, which aren't counted, often outweigh it.", "The gradient at Ir is less sure than the known error says.", "At Y1, Y2 and Sb, a coarser mesh of k-points may change the gradient by up to a quarter, or by 0.04 × 10²¹ V/m² where it is small.", "Where the asymmetry is near 1, Vzz's sign and axis say little."]}, "run_times": {"this_property": ["r²SCAN single point with electric field gradients (16 atoms, 8×8×8 k-mesh): 78 s on 4 vCPUs (Intel Xeon).", "r²SCAN single point with electric field gradients on a coarser k-mesh as a check (16 atoms, 245 k-points): 44 s on 4 vCPUs (Intel Xeon).", "r²SCAN single point (16 atoms, 245 k-points): 37 s on 4 vCPUs (AMD EPYC).", "Together these used 11 vCPU-minutes."]}}